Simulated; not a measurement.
{"property": "migration barrier, by several methods", "host": "ZnO", "host_structure": "wurtzite", "defect": "interstitial V", "charge": 3, "unpaired_electrons": 2, "definition": "The highest point of the lowest path that was found on which the guest can travel without end in at least one direction, counted from the defect's lowest form (a form is a relaxed local minimum), at a fixed charge and spin. As for diffusion in equilibrium, the path needn't pass through that form, though a guest that starts there has to get out of it first. The guest may take a host atom's site while that atom stays beside it (within 3.3 Å for the lowest form, unless the path has a lower one, and about 4.7 Å on the way, or 0.3 Å more in the larger cell). It leaves out the energy to form the defect, and any trapping at others. That path is r²SCAN's, for travel in all three dimensions, to within about 0.05 eV. A rough first look in r²SCAN tried the charges +5, +4, +3 and +2. This one was taken as the lowest of those over part of the gap. It needn't be the stable one at a given Fermi level.", "in_every_method": "The structures are r²SCAN's, in fixed supercells on the host's r²SCAN lattice, and the other methods' values are at those. A method shares the doubts of those that it builds on. There is no zero-point, thermal or spin–orbit term, and the two functionals have no added dispersion term. The number of unpaired electrons is held. A charged cell has a uniform background, and no correction, which would nearly cancel in a barrier.", "check_against_measurements": "The only measured barriers of interstitials in oxides were of H, Li and He in TiO₂, SnO₂ and In₂O₃. The methods agreed far better with each other than with those. The search can miss a lower form or path, which no later method would mend, and a measured barrier can include trapping or be along a harder direction.", "methods": [{"method": "r²SCAN", "program": "dft", "how": "Plane-wave PAW DFT, on the host's r²SCAN lattice, with the supercell fixed and all atoms free. Forms were relaxed from many starts and joined by climbing-image elastic bands, in r²SCAN at 420 eV, in 96 sites with one mean-value k-point. The search then went on from its low forms and hops in 300 sites with one mean-value k-point. In all it took 128 relaxations and 95 bands in r²SCAN. r²SCAN's barrier is from single points on the deciding structures, at 520 eV with 2×2×2 k-points. Those runs were made earlier, and aren't among the times below.", "known_error": "It missed 5 measured barriers in oxides by 0.42 eV on average (at worst 1.16 too low).", "doubts": ["Some of these results are doubtful; see the notes after them."], "barrier_eV": 1.16, "notes_on_the_results": {"doubts": ["In r²SCAN a form with the displaced host atom further from the guest, or the host further rearranged, lies up to 0.3 eV below the lowest compact form. It isn't the zero here, so the barrier may be too low by that much, or the defect may break up before it travels."]}}, {"method": "HSE06", "program": "dft", "how": "r²SCAN's value, plus the change from r²SCAN to HSE06 in self-consistent single points, in 96 sites at 520 eV with one mean-value k-point.", "known_error": "It missed 5 measured barriers in oxides by 0.44 eV on average (at worst 1.17 too low).", "barrier_eV": 1.28}, {"method": "RPA+ on r²SCAN's orbitals", "program": "dft", "how": "r²SCAN's value, plus the change from r²SCAN to exact exchange with random-phase correlation and a local short-range correction, evaluated once on r²SCAN's orbitals. That is for the whole cell of 96 sites at 500 eV, without the cores' correlation, at the one k-point (½, ½, 0).", "known_error": "It missed 5 measured barriers in oxides by 0.47 eV on average (at worst 1.16 too low). Another k-point moved its change by up to 0.24 eV in a test with a small gap, and by 0.03 or less in four others.", "barrier_eV": 1.29, "each_run_with_its_scf": ["43.8 minutes on 32 vCPUs, with 35 GiB", "43.8 minutes on 32 vCPUs, with 35 GiB"]}, {"method": "RPA+ on HSE06's orbitals", "program": "dft", "how": "HSE06's value, plus the change from HSE06 to exact exchange with random-phase correlation and a local short-range correction, evaluated once on HSE06's orbitals. That is for the whole cell of 96 sites at 500 eV, without the cores' correlation, at the one k-point (½, ½, 0).", "known_error": "It missed 5 measured barriers in oxides by 0.47 eV on average (at worst 1.16 too low). Other k-points moved its change by up to 0.05 eV in five hops in Si and Ge.", "barrier_eV": 1.33, "each_run_with_its_scf": ["34.5 minutes on 60 vCPUs, with 49 GiB", "35.2 minutes on 60 vCPUs, with 49 GiB"]}, {"method": "CCSD(T) embedded in RPA+", "program": "dft", "how": "The value in RPA+ on HSE06's orbitals, plus the change when coupled cluster with singles, doubles and perturbative triples replaces it for 42 electrons on and around 1 V and 4 O, in the same cell and at the same k-point. It keeps about 8 to 11 virtual natural orbitals for each occupied one, with an MP2 correction for more. The rest of the crystal stays in RPA+.", "known_error": "It missed 5 measured barriers in oxides by 0.46 eV on average (at worst 1.13 too low). A larger region or more virtual orbitals moved it by up to 0.03 eV in five simple closed-shell hops.", "barrier_eV": 1.32, "each_run_with_its_scf_and_rpa": ["67.7 minutes on 60 vCPUs, with 52 GiB", "154.1 minutes on 60 vCPUs, with 52 GiB"]}], "warnings_in_those_runs": {"correlation_precision": "With these settings, the correlated method runs partly below double precision."}, "structures": {"about": "r²SCAN's places in the smaller cell, in Å, of the atoms near the change, at the minimum and then at the saddle, where like atoms are paired by nearness. The saddle needn't lie beside the minimum, so the arrows needn't show a single hop, and an atom's periodic image may be nearer to the guest than the place that is shown. A star marks CCSD(T)'s region.", "unit_cell_ang": [[3.235, 0.0, 0.0], [-1.618, 2.802, 0.0], [0.0, 0.0, 5.211]], "supercell_ang": [[0.0, 0.0, 10.422], [0.0, 11.207, 0.0], [-9.705, -5.603, 0.0]], "atoms": ["V* 0.00 0.00 0.00 → 0.88 0.35 0.37", "O* 0.03 1.71 -0.78 → 0.17 1.68 -0.70", "O* 0.03 -0.10 1.89 → 0.10 -0.10 1.99", "O* 1.50 -1.07 -0.56 → 1.69 -1.04 -0.61", "O* -1.42 -1.06 -0.85 → -1.60 -1.16 -0.94", "O 3.26 -0.12 1.80 → 3.07 -0.07 1.70", "Zn 3.27 -0.13 -0.19 → 3.51 -0.10 -0.27", "Zn 0.41 -1.90 -1.95 → 0.15 -1.59 -1.62", "Zn 1.69 2.73 -0.21 → 1.78 2.89 -0.20", "O 1.63 2.69 1.75 → 1.59 2.66 1.75", "Zn 0.03 1.85 2.48 → -0.02 1.88 2.61", "Zn 1.70 -1.05 2.52 → 1.72 -1.15 2.69", "O 3.25 1.72 -0.83 → 3.27 1.76 -0.81", "Zn -1.64 -1.09 2.47 → -1.61 -1.06 2.42", "Zn -1.62 2.74 -0.20 → -1.53 2.69 -0.18", "Zn -3.21 -0.12 -0.21 → -3.12 -0.12 -0.21", "Zn 0.04 1.69 -2.81 → 0.05 1.66 -2.75"]}, "run_times": ["r²SCAN single point, in the DFT code, 2 runs (97 atoms): 18 to 28 s each on 16 vCPUs (AMD EPYC).", "HSE06 single point, in the DFT code, 2 runs (97 atoms): 180 to 217 s each on 16 vCPUs (AMD EPYC).", "RPA+ single point on r²SCAN's orbitals, in the DFT code, 2 runs (97 atoms): 2,626 to 2,629 s each on 32 vCPUs (AMD EPYC).", "RPA+ single point on HSE06's orbitals, in the DFT code, 2 runs (97 atoms): 2,070 to 2,115 s each on 60 vCPUs (AMD EPYC).", "CCSD(T) within RPA+ single point on HSE06's orbitals, in the DFT code, 2 runs (97 atoms): 4,064 to 9,247 s each on 60 vCPUs (AMD EPYC, Intel Xeon)."]}